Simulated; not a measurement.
{"formula": "AgSiF5", "space_group": "C2/c", "property": "surface energy and band edges", "of": {"face": "(1 1 -1)", "termination": "Ag, with F at 0.29 Å beneath it as cut"}, "method": {"name": "r²SCAN on a slab, with HSE06 for the band edges that are marked so", "program": "dft", "known_error": "In our tests on ten faces, ionisation energies were on average 0.4 eV off in HSE06 and 0.8 in r²SCAN, and up to 1.1 and 1.7 too low (MgO), and seven faces' affinities 0.3 and 0.4 eV off on average, and up to 0.9 and 1.2; the surface energy is untested."}, "notes": ["The cut breaks 15.6 Ag–F (2.54 to 2.61 Å) bonds per nm², for the two new faces together.", "The slab is bare and stoichiometric. A learned potential (PET-OMat) chose its cut and starting positions, from which r²SCAN relaxed it, with its middle held. A reconstruction may have been missed.", "The remaining notes are on the crystal's structure and ground state.", "r²SCAN puts Cu's and Ag's filled d levels too high, so such a compound's gap is typically 1 to 2 eV too narrow, and can close."], "values": {"surface_energy_J_per_m2": 0.22, "ionisation_energy_eV": 6.7, "electron_affinity_eV": 3.0, "ionisation_energy_hse06_eV": 7.84, "electron_affinity_hse06_eV": 2.54, "gap_at_face_eV": 3.7, "tensile_surface_stress_averaged_over_directions_N_per_m": -0.2, "outer_atoms_move_out_from_slab_middle_A": {"Ag": -0.31}}, "structure": {"cell": {"a": 8.318, "b": 9.614, "c": 6.024, "beta": 126.26}, "sites": [["Ag", "4e", 0, 0.1259, 0.25], ["Si", "4c", 0.25, 0.25, 0], ["F", "4e", 0, 0.6926, 0.25], ["F", "8f", 0.1702, 0.095, 0.0164], ["F", "8f", 0.236, 0.3051, 0.2495]], "relaxed_in": "r²SCAN", "starting_structure": "a calculated one from the Alexandria database", "slab": {"atoms": 56, "thickness_A": 20.2, "surface_cell": {"a": 6.36, "b": 6.8, "gamma": 62.8}}}, "ground_state": {"method": "r²SCAN", "program": "dft", "energy_above_hull_meV_per_atom": 20, "magnetic_order": "none"}, "run_times": {"this_property": ["The learned potential PET-OMat, first guess at the structure, which DFT may not use (14 atoms): 10 s on 4 vCPUs (AMD EPYC).", "The learned potential PET-OMat, screening and relaxations of candidate slabs, 3 runs (at most 128 atoms): from 86 s (1 face) to 9.6 min (12 faces) on 16 vCPUs (AMD EPYC), summing to 14 min.", "r²SCAN relaxation in a fixed cell, 8 runs (9 k-points, cell with vacuum): from 24 s (28 atoms, 6 steps) to 81 s (56 atoms, 16 steps) on 16 vCPUs, summing to 5.2 min.", "r²SCAN single point, 10 runs (cell with vacuum): from 7 s (28 atoms, 16 k-points) to 42 s (42 atoms, 16 k-points) on 16 vCPUs, summing to 4.3 min.", "r²SCAN single point, 7 runs: from 16 s (14 atoms, 80 k-points) to 43 s (42 atoms, 4 k-points, cell with vacuum) on 4 vCPUs (Intel Xeon), summing to 3.2 min.", "r²SCAN single point with band energies, 4 runs (bands at 20 k-points, cell with vacuum): from 35 s to 89 s (both of those: 42 atoms, 16 k-points) on 16 vCPUs, summing to 4.0 min.", "r²SCAN single point with band energies, 2 runs (14 atoms, bands at 1 k-point): 7 s (3×3×3 k-mesh) and 8 s (36 k-points) on 4 vCPUs (Intel Xeon).", "HSE06 single point with band energies (14 atoms, 3×3×3 k-mesh, bands at 2 k-points): 9 s on 16 vCPUs (Intel Xeon).", "HSE06 single point, 4 runs (4 k-points, cell with vacuum): from 26 s (28 atoms) to 42 s (42 atoms) on 16 vCPUs (Intel Xeon), summing to 2.3 min.", "Together these used 8.1 vCPU-hours.", "These runs were for 4 cuts of its faces together."]}}